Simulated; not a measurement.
{"formula": "Pr2MoB2O9", "space_group": "P-1", "property": "orbital make-up of the electronic states", "method": {"name": "r²SCAN, with Löwdin's projections of the states", "program": "our DFT code", "known_error": "In our tests on 61 crystals, our DFT code and VASP agreed within 0.05 eV on a centre and 1 point on a share nine times in ten, but another choice of orbitals often changes a share by 10 to 60% of itself, and typically moves a centre by 0.1 eV, or by 0.3 for an early metal's d and 0.7 for a metal's p."}, "notes": ["Our DFT code projects the states on free atoms' orbitals, made orthogonal by Löwdin's method, and our own script averages over energy, so counts and shares are approximate.", "A shell's centre is the mean energy of the middle 80% of its filled states, over all its element's atoms, and its marks are the means around their 10% and 90% points. Its count includes its share of the bonds, so a formally empty shell has one too.", "What a shell has below the lowest energy that is counted, as in the 2s bands of N, O and F, is left out, so its count can be short.", "Energies are from the valence-band top, and states are counted down to −12 eV. A shell may have gaps between its marks, so its centre is a mean and needn't be a level. Weight in a distant band can pull a mark far out, and the centre too.", "The shares of the highest filled and the lowest empty state are means over any states that are degenerate with them. Those within 0.3 eV can differ, since a flatter band nearby can outweigh that state.", "The rest of the states lies in shells that aren't named, such as most elements' outer s, or in no orbital, as between the atoms. Most metals' empty p shells aren't projected on, so their neighbours' counts and shares take in part of that weight.", "The d shell of Pr is wide enough to take in part of the neighbours' states, so its weight in the filled states can be too high.", "The remaining notes are on the crystal's structure and ground state.", "Pr is calculated as trivalent, with its 4f electrons held in the core, so their moment and levels are left out. Its PAW file is pslibrary's, regenerated with an added f projector that was set by agreement with VASP.", "Pr's filled 4f level can really lie above the anions' bands, and narrow the gap greatly.", "The gap in r²SCAN is usually too narrow, unless a real 4f level lies inside it."], "structure": {"cell": {"a": 5.311, "b": 7.036, "c": 10.633, "alpha": 74.89, "beta": 76.24, "gamma": 73.38}, "sites": [["Pr", "2i", 0.1304, 0.4204, 0.3145], ["Pr", "2i", 0.3449, 0.2948, 0.9519], ["Mo", "2i", 0.4666, 0.7905, 0.4193], ["B", "2i", 0.0425, 0.9114, 0.1369], ["B", "2i", 0.2386, 0.7483, 0.8443], ["O", "2i", 0.0248, 0.7182, 0.1448], ["O", "2i", 0.0471, 0.6444, 0.8599], ["O", "2i", 0.1904, 0.9569, 0.8151], ["O", "2i", 0.1925, 0.3165, 0.5567], ["O", "2i", 0.2663, 0.9754, 0.0765], ["O", "2i", 0.2677, 0.7093, 0.5697], ["O", "2i", 0.3595, 0.0552, 0.378], ["O", "2i", 0.4211, 0.6729, 0.2993], ["O", "2i", 0.4897, 0.6366, 0.8656]], "relaxed_in": "r²SCAN", "starting_structure": "a measured one from the Crystallography Open Database"}, "values": {"filled_shells": {"Pr 5d": {"electrons_per_atom": 1.1, "centre_eV": -2.99, "lower_mark_eV": -5.1, "upper_mark_eV": -0.9}, "Mo 4d": {"electrons_per_atom": 3.4, "centre_eV": -4.26, "lower_mark_eV": -4.9, "upper_mark_eV": -3.3}, "B 2p": {"electrons_per_atom": 1.0, "centre_eV": -4.28, "lower_mark_eV": -6.6, "upper_mark_eV": -2.5}, "O 2p": {"electrons_per_atom": 4.8, "centre_eV": -2.48, "lower_mark_eV": -5.1, "upper_mark_eV": -0.7}}, "shares_within_0.3_eV_of_the_valence_band_top_percent": {"O 2p": 95, "Pr 5d": 2, "the rest": 3}, "shares_within_0.3_eV_of_the_conduction_band_bottom_percent": {"Mo 4d": 55, "O 2p": 32, "Pr 5d": 8, "the rest": 5}, "shares_of_the_highest_filled_state_percent": {"O 2p": 96, "Pr 5d": 1, "the rest": 3}, "shares_of_the_lowest_empty_state_percent": {"Mo 4d": 55, "O 2p": 28, "Pr 5d": 11, "B 2p": 1, "the rest": 6}}, "ground_state": {"method": "r²SCAN", "program": "our DFT code", "energy_above_hull_meV_per_atom": 0, "magnetic_order_without_4f_moments": "none"}, "run_times": {"this_property": ["Our DFT code, r²SCAN single point with density of states (28 atoms, 60 k-points, 594-point k-mesh for the density of states): 99 s on 16 vCPUs (AMD EPYC)."]}}